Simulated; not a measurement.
{"formula": "Ce3SbSe2", "space_group": "P-3m1", "property": "band gap", "method": {"name": "HSE06, without phonons or spin–orbit coupling", "program": "dft", "known_error": "In our tests HSE06 left no gap in two magnets that are measured to have one of about 1 eV or more."}, "notes": ["The calculation keeps the crystal's symmetry, so it could miss a gap that needs orbitals or charges to order, or atoms to pair.", "The remaining notes are on the crystal's structure and ground state.", "r²SCAN leaves the 4f electron of trivalent Ce at the Fermi level, which can make an insulator a metal. A partly filled 4f shell has several states in r²SCAN, and a calculation can end in one that is up to 0.1 eV per atom above the lowest.", "r²SCAN+rVV10 can give a metal moments that are too large, or that the real one lacks, and can choose the wrong order."], "caution": "The crystal's structure or ground state is in some doubt; see the notes after the results.", "structure": {"cell": {"a": 4.374, "c": 10.579}, "sites": [["Ce", "1a", 0, 0, 0], ["Ce", "2d", "1/3", "2/3", 0.3199], ["Sb", "1b", 0, 0, 0.5], ["Se", "2d", "1/3", "2/3", 0.8409]], "relaxed_in": "r²SCAN+rVV10", "starting_structure": "a calculated one from the Open Quantum Materials Database"}, "values": {"band_gap_eV": 0.0}, "ground_state": {"method": "r²SCAN+rVV10", "program": "dft", "energy_above_hull_meV_per_atom": 8, "band_gap_eV": 0.0, "band_gap_with_spin_orbit_eV": 0.0, "magnetic_order": "ferromagnetic", "kind_of_order_is_decided_in_this_method": false}, "notes_on_the_results": {"notes": ["Neither spin has a gap at the Fermi level in HSE06.", "The remaining notes are on the crystal's structure and ground state.", "The magnetic order is undecided, since the lowest states are too close to rank with confidence."]}, "run_times": {"this_property": ["HSE06 single point with band energies, 2 runs (6 atoms, 72 k-points, bands at 7 k-points, spin-polarised): 47 to 54 min each on 16 vCPUs (Intel Xeon).", "PBEsol+U single point, 2 runs (6 atoms, 24 k-points, spin-polarised): 26 s to 4.3 min each on 4 vCPUs (Intel Xeon).", "PBEsol+U search for the lowest filling of the orbitals (6 atoms, 24 k-points, spin-polarised, light settings): 57 s on 4 vCPUs (Intel Xeon).", "Together these used 27 vCPU-hours."]}}